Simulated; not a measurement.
{"formula": "Cr2IrN", "space_group": "R3m", "property": "Bader charges", "method": {"name": "r²SCAN, with Bader's analysis of the density", "program": "our DFT code", "known_error": "In our tests on over 100 crystals, our DFT code's and VASP's mean charges of an element differed by 0.01 e in the median, and by about 0.3 e at most, in perchlorates, where our DFT code's match a calculation with all the electrons."}, "notes": ["A Bader charge is not an oxidation state: in a salt it's usually smaller, and in an alloy it also counts how the atoms share the space.", "Our own script averages the atoms' charges, and gives any maximum of the density on a bond between two like atoms of a non-metal or metalloid to those atoms.", "Electrons between the atoms, as in an electride, count as an atom's unless the density has a maximum there.", "The values leave out spin–orbit coupling.", "The remaining notes are on the crystal's structure and ground state.", "r²SCAN can give a metal moments that are too large, or that the real one lacks, and can choose the wrong order."], "caution": "The crystal's structure or ground state is in some doubt; see the notes after the results.", "structure": {"cell": {"a": 2.767, "c": 20.135}, "sites": [["Cr", "3a", 0, 0, 0], ["Cr", "3a", 0, 0, 0.2121], ["Ir", "3a", 0, 0, 0.4405], ["N", "3a", 0, 0, 0.6048]], "relaxed_in": "r²SCAN", "starting_structure": "a calculated one from the Alexandria database"}, "values": {"mean_charges_e": {"Cr": 1.17, "Ir": -0.81, "N": -1.53}, "mean_basin_volumes_Å3": {"Cr": 8.9, "Ir": 17.7, "N": 9.1}}, "ground_state": {"method": "r²SCAN", "program": "our DFT code", "energy_above_hull_meV_per_atom": 110, "magnetic_order": "antiferromagnetic"}, "notes_on_the_results": {"notes": ["The remaining notes are on the crystal's structure and ground state.", "In its magnetic order, a distortion strains the crystal by up to 0.6% and shifts atoms by up to 0.08 Å, which is averaged out in the structure that is given."]}, "run_times": {"this_property": ["Our DFT code, r²SCAN single point with Bader charges (16 atoms, 1,568 k-points, spin-polarised): 4.9 min on 16 vCPUs (AMD EPYC)."]}}